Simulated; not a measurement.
{"title": "The resistivity that dilute Cl adds to LuSi", "method": "Plane-wave PAW DFT in our DFT code, at 570 eV with a Fermi–Dirac smearing of 0.1 eV. In a small cell of 64 sites, r²SCAN relaxed each defect from one or more shaken starts with no symmetry, and the lowest end was searched for lower electronic and magnetic states in each functional but LAK, which is run without spin, and only where r²SCAN finds no moment. A moment that gains under 0.01 eV is dropped. That form, and up to two within 0.2 eV of it, were then relaxed with their symmetry held in a large cell of 192 sites at the crystal's own lattice, which chose between them. The resistivity is that of a lone defect in the infinite metal, to all orders in the large cell's self-consistent potential (on 3×3×3 k-points), and is averaged over its equivalent sites and orientations. One at.% is one defect for each 100 of the crystal's atoms. At the Lu site, a separate search in that small cell began with the guest in holes beside the empty site, or in the place of an unlike neighbour that had moved onto it. A few of its lowest new ends were further starts, and were ranked in the large cell too. One is taken if it's lower by about 0.02 eV or more. PBEsol, RPBE and LAK take the same structure, scaled to their own volume of the crystal. It's the cold, dilute limit, with no phonons, clusters or Kondo effect, and with no spin–orbit coupling unless that is named.", "our tests": "In our r²SCAN tests on about ten symmetric defects in six good metals, a denser mesh or a smearing of 0.04 eV changed the resistivity by at most 2%, and a cell of half the size by at most 4% (or 5% for one very weak scatterer). On 28 impurities' places, about twice as many fresh starts of the same kinds found nothing lower by more than about 0.01 eV, but other kinds of start often did. The functionals' spread is no bound on the error. Every guest between the sites also had a separate search, which began with it in a host atom's place. That found a lower form for about one in twelve, all in compounds, and their records give that form or tell of it. About half of all the guests between the sites also had a wider search in VASP, which led to a form lower than ours for about 4% of them, so some of the rest probably have one too. Where H, B, C, N, O, F, P, S, Cl or Ar stands for a host atom, it was also searched from farther off that site. That found a lower form or pair at about one site in five, as their records say. Other guests had that search only in a few roomy hosts. About 600 of the searched sites also had a wider search in VASP, which led to a still lower form or pair at about 4% of them, so some of the rest probably have one too.", "lab check": "This method passed its lab check on elemental metals. The main method differed from the measured residual resistivities of 67 solutes and vacancies, in 12 elemental metals, by 30% on average, where our limit for passing is 35%. The 6 vacancies were off by a factor of 1.6 on average (5 too high), and the 12 solutes in cobalt by a factor of 1.6 on average (11 too low). The worst was a magnetic solute, too low by a factor of 4.9 in r²SCAN, but within a quarter in three other functionals. The main method differed from 6 less certain values, among them Ru's only two, by a factor of 2.3 on average. We found no measurement for Rh, Ir or a compound.", "host": {"formula": "LuSi", "structure": "CrB type", "space group": "Cmcm (63)", "a, b and c in r²SCAN, Å": [4.134, 10.233, 3.75]}, "defects": [{"defect": "Cl between the sites", "the added resistivity in the dilute limit, in µΩ·cm per at.%, as a mean over directions": {"r²SCAN": 33.7, "PBEsol": 33.1, "RPBE": 33.0, "LAK": 32.6}, "the methods' range, as % of their mean": 3, "that resistivity along each axis, in r²SCAN": {"a": 51.8, "b": 39.9, "c": 9.26}, "that resistivity from the small cell, in r²SCAN": {"relaxed": 33.6}, "the relaxed defect, in r²SCAN": {"nearest atoms' distances from it, Å (and those of their sites in the perfect crystal)": ["2 Lu at 2.46 (2.26)", "2 Lu at 2.46 (2.30)", "2 Si at 2.65 (2.43)", "2 Si at 3.00 (2.85)"], "largest move of a host atom, Å": 0.23, "swelling of the crystal at a fixed number of sites, Å³, from the stress": 22.9, "Bader charge, e": -0.99, "host atoms' median Bader charges, e": {"Lu": 1.46, "Si": -1.46}}, "search": {"starts": 4, "of which ended in this form": 4}}, {"defect": "Cl bound to a vacancy on the Lu site", "the added resistivity in the dilute limit, in µΩ·cm per at.%, as a mean over directions": {"r²SCAN": 72.3, "PBEsol": 68.7, "RPBE": 69.1, "LAK": 70.8}, "the methods' range, as % of their mean": 5, "that resistivity along each axis, in r²SCAN": {"a": 121.0, "b": 78.7, "c": 17.5}, "that resistivity from the small cell, in r²SCAN": {"relaxed": 71.6, "with the host's atoms left on their sites": 71.7}, "the relaxed defect, in r²SCAN": {"nearest atoms' distances from it, Å (and those of their sites in the perfect crystal)": ["2 Lu at 2.65 (2.68)", "1 Si at 2.69 (2.38)", "1 Lu at 2.75 (2.79)", "2 Si at 2.84 (2.61)"], "largest move of a host atom, Å": 0.31, "distance from the site's middle, Å": 1.3, "swelling of the crystal at a fixed number of sites, Å³, from the stress": 9.8, "Bader charge, e": -0.81, "host atoms' median Bader charges, e": {"Lu": 1.46, "Si": -1.46}}, "search": {"starts": 3, "of which ended in this form": 1, "next lowest ends, in r²SCAN": [{"eV higher, in the large cell": 0.04, "nearest atoms": {"Si": 1}, "shortest distance, Å": 2.33}]}}, {"defect": "Cl bound to a vacancy on the Si site", "the added resistivity in the dilute limit, in µΩ·cm per at.%, as a mean over directions": {"r²SCAN": 33.4, "PBEsol": 31.8, "RPBE": 31.7, "LAK": 33.5}, "the methods' range, as % of their mean": 6, "that resistivity along each axis, in r²SCAN": {"a": 47.9, "b": 41.8, "c": 10.6}, "that resistivity from the small cell, in r²SCAN": {"relaxed": 32.9, "with the host's atoms left on their sites": 30.8}, "the relaxed defect, in r²SCAN": {"nearest atoms' distances from it, Å (and those of their sites in the perfect crystal)": ["1 Lu at 2.43 (2.11)", "4 Lu at 2.75 (2.79)"], "largest move of a host atom, Å": 0.33, "distance from the site's middle, Å": 0.77, "swelling of the crystal at a fixed number of sites, Å³, from the stress": 8.4, "Bader charge, e": -0.99, "host atoms' median Bader charges, e": {"Lu": 1.46, "Si": -1.46}}, "search": {"starts": 2, "of which ended in this form": 2}}], "where it sits": {"about": "Each place's energy over the lowest one's, in eV, with any host atom that it replaces returned to the crystal. Vibrations are left out, and this doesn't say how much dissolves. The energies depend on the host's chemical potentials, and are given at the two outer bounds, where one of its own point defects costs nothing. A compound that forms a second phase first can stop an eV or more short of either. A functional is left out if those defects lack it, or if in it they would form by themselves. A place that is lowest at both bounds is lowest at any composition, and otherwise these don't settle it.", "at the bound that is rich in Lu": {"between the sites": {"r²SCAN": 3.33, "PBEsol": 3.14, "RPBE": 2.95}, "bound to a vacancy on the Lu site": {"r²SCAN": 6.03, "PBEsol": 6.13, "RPBE": 5.15}, "bound to a vacancy on the Si site": {"r²SCAN": 0.0, "PBEsol": 0.0, "RPBE": 0.0}}, "at the bound that is rich in Si": {"between the sites": {"r²SCAN": 0.85, "PBEsol": 0.54, "RPBE": 0.88}, "bound to a vacancy on the Lu site": {"r²SCAN": 0.0, "PBEsol": 0.0, "RPBE": 0.0}, "bound to a vacancy on the Si site": {"r²SCAN": 1.08, "PBEsol": 0.94, "RPBE": 1.01}}, "halfway between those": {"between the sites": {"r²SCAN": 1.55, "PBEsol": 1.37, "RPBE": 1.41}, "bound to a vacancy on the Lu site": {"r²SCAN": 2.48, "PBEsol": 2.6, "RPBE": 2.07}, "bound to a vacancy on the Si site": {"r²SCAN": 0.0, "PBEsol": 0.0, "RPBE": 0.0}}}, "series": ["The resistivity of Cl between the sites in conductors for wiring", "The resistivity of foreign atoms between the sites of LuSi", "The resistivity of Cl in place of an atom in conductors for wiring", "The resistivity of foreign atoms on the Lu site of LuSi", "The resistivity of foreign atoms on the Si site of LuSi"], "structures, in r²SCAN": {"crystal": {"primitive vectors, Å": [[0.0, 0.0, -3.7496], [-4.1341, 0.0, 0.0], [-2.0671, 5.1165, 0.0]], "atoms, Å": ["Lu -4.1341 1.4368 -2.8122", "Lu -2.0671 3.6797 -0.9374", "Si -4.1341 4.3125 -2.8122", "Si -2.0671 0.804 -0.9374"], "supercell, in primitive vectors": [[0, -4, 0], [3, 1, 2], [-3, 1, 2]]}, "Cl between the sites": {"place in the crystal, Å": [-4.134, 2.772, -0.937], "nearest atoms, from there": ["Cl 0 0 0", "Lu -2.266 0.945 0", "Lu 2.266 0.945 0", "Lu 0 -1.456 -1.982", "Lu 0 -1.456 1.982", "Si 0 1.72 -2.017", "Si 0 1.72 2.017", "Si -2.152 -2.089 0", "Si 2.152 -2.089 0", "Si 0 3.216 0", "Lu 0 -4.222 0", "Lu -2.067 0.911 -3.749", "Lu 2.067 0.911 -3.749", "Lu -2.067 0.911 3.749", "Lu 2.067 0.911 3.749", "Si 2.085 -3.626 1.895", "Si -2.085 -3.626 1.895", "Si 2.085 -3.626 -1.895", "Si -2.085 -3.626 -1.895", "Lu 2.08 3.792 1.878", "Lu -2.08 3.792 1.878", "Lu 2.08 3.792 -1.878", "Lu -2.08 3.792 -1.878", "Lu -4.141 -1.337 -1.874", "Lu 4.141 -1.337 -1.874", "Lu -4.141 -1.337 1.874", "Lu 4.141 -1.337 1.874"]}, "Cl bound to a vacancy on the Lu site": {"place of the site that lost its atom, Å": [-4.134, 1.437, -2.812], "nearest atoms, from there": ["Cl 0 0.744 -1.064", "Si -2.043 -0.646 1.826", "Si 2.043 -0.646 1.826", "Si -2.226 -0.794 -1.926", "Si 2.226 -0.794 -1.926", "Si 2.099 -2.236 -0.016", "Si -2.099 -2.236 -0.016", "Si 0 3.141 0.15", "Lu 0 -2.818 1.831", "Lu 0 -2.861 -1.863", "Lu -2.062 2.21 -1.841", "Lu 2.062 2.21 -1.841", "Lu -2.055 2.254 1.888", "Lu 2.055 2.254 1.888", "Lu 0 -0.045 -3.694", "Lu 0 0.012 3.74", "Lu -4.189 -0.018 -0.007", "Lu 4.189 -0.018 -0.007", "Si 0 2.906 3.736", "Si 0 2.919 -3.766", "Si 2.074 -2.23 3.726", "Si -2.074 -2.23 3.726", "Si 0 4.495 -1.871", "Si 2.092 -2.302 -3.773", "Si -2.092 -2.302 -3.773", "Si -4.132 2.858 0.01", "Si 4.132 2.858 0.01"]}, "Cl bound to a vacancy on the Si site": {"place in the crystal, Å": [-4.134, 4.312, -2.812], "nearest atoms, from there": ["Cl 0 -0.769 0", "Si 0 1.684 1.919", "Si 0 1.684 -1.919", "Lu -2.004 -0.629 -1.882", "Lu 2.004 -0.629 -1.882", "Lu -2.004 -0.629 1.882", "Lu 2.004 -0.629 1.882", "Lu 2.044 2.289 0", "Lu -2.044 2.289 0", "Lu 0 -3.203 0", "Si 0 0.035 -3.769", "Si 0 0.035 3.769", "Si -4.055 -0.001 0", "Si 4.055 -0.001 0", "Si -2.059 -3.529 -1.88", "Si 2.059 -3.529 -1.88", "Si -2.059 -3.529 1.88", "Si 2.059 -3.529 1.88", "Lu 0 -2.883 -3.776", "Lu 0 -2.883 3.776", "Si -4.112 1.614 1.878", "Si 4.112 1.614 1.878", "Si -4.112 1.614 -1.878", "Si 4.112 1.614 -1.878"]}}, "run_times": ["r²SCAN relaxation of the perfect crystal in our DFT code (4 atoms): 30 s on 8 vCPUs (AMD EPYC).", "r²SCAN relaxations from several starts, without symmetry, in our DFT code, 4 runs (64 to 65 atoms): 325 to 2,326 s each on 16 vCPUs (AMD EPYC, AMD EPYC 9R45, Intel Xeon, Intel Xeon 6975P-C).", "r²SCAN search for lower electronic states in our DFT code, 3 runs (64 to 65 atoms): 302 to 793 s each on 16 vCPUs (AMD EPYC, AMD EPYC 9R45, Intel Xeon 6975P-C).", "PBEsol stresses of the perfect crystal, for its volume, in our DFT code (4 atoms): 55 s on 8 vCPUs (AMD EPYC).", "PBEsol search for lower electronic states in our DFT code, 3 runs (64 to 65 atoms): 180 to 538 s each on 16 vCPUs (AMD EPYC, AMD EPYC 9755).", "RPBE stresses of the perfect crystal, for its volume, in our DFT code (4 atoms): 52 s on 8 vCPUs (AMD EPYC).", "RPBE search for lower electronic states in our DFT code, 3 runs (64 to 65 atoms): 345 to 519 s each on 16 vCPUs (AMD EPYC, AMD EPYC 9755, Intel Xeon).", "r²SCAN relaxation in our DFT code, in which at least one calculation stopped for want of memory, 4 runs: 202 to 763 s each on 16 vCPUs (AMD EPYC, AMD EPYC 9755, Intel Xeon).", "r²SCAN relaxation in our DFT code, 4 runs (192 to 193 atoms): 24 to 44 s each on one H100.", "r²SCAN residual resistivity in our DFT code, in which at least one calculation stopped for want of memory, 2 runs: 122 to 634 s each on 16 vCPUs (AMD EPYC, Intel Xeon).", "r²SCAN residual resistivity in our DFT code, 2 runs (192 to 193 atoms): 31 to 41 s each on one H100.", "PBEsol residual resistivity in our DFT code, in which at least one calculation stopped for want of memory, 3 runs: 153 to 843 s each on 16 vCPUs (Intel Xeon, Intel Xeon Platinum 8375C).", "PBEsol residual resistivity in our DFT code, 3 runs (192 to 193 atoms): 26 to 35 s each on one H100.", "RPBE residual resistivity in our DFT code, in which at least one calculation stopped for want of memory, 3 runs: 79 to 949 s each on 16 vCPUs (AMD EPYC, AMD EPYC 9755, Intel Xeon).", "RPBE residual resistivity in our DFT code, 3 runs (192 to 193 atoms): 25 to 29 s each on one H100.", "LAK stresses of the perfect crystal, for its volume, in our DFT code (4 atoms): 60 s on 8 vCPUs (AMD EPYC).", "LAK residual resistivity in our DFT code, in which at least one calculation stopped for want of memory, 3 runs: 89 to 151 s each on 16 vCPUs (AMD EPYC, Intel Xeon).", "LAK residual resistivity in our DFT code, 3 runs (192 to 193 atoms): 32 to 47 s each on one H100.", "r²SCAN residual resistivity in our DFT code, 6 runs (64 to 192 atoms): 107 to 1,073 s each on 16 vCPUs (AMD EPYC, AMD EPYC 9R45, Intel Xeon, Intel Xeon 6975P-C).", "r²SCAN single point on the perfect supercell in our DFT code, 2 runs (64 to 192 atoms): 26 to 325 s each on 16 vCPUs (AMD EPYC, Intel Xeon).", "PBEsol single point on the perfect supercell in our DFT code (192 atoms): 92 s on 16 vCPUs (Intel Xeon 6975P-C).", "RPBE single point on the perfect supercell in our DFT code (192 atoms): 166 s on 16 vCPUs (AMD EPYC 9755).", "r²SCAN stresses of the perfect crystal, for its volume, in our DFT code (4 atoms): 90 s on 8 vCPUs (AMD EPYC)."]}